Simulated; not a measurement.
{"formula": "Ta2MoTe6", "space_group": "Cm", "property": "band gap", "method": {"name": "HSE06, without phonons or spin–orbit coupling", "program": "dft", "known_error": "In our tests HSE06 left no gap in two magnets that are measured to have one of about 1 eV or more."}, "notes": ["The calculation keeps the crystal's symmetry, so it could miss a gap that needs orbitals or charges to order, or atoms to pair.", "Spin–orbit coupling, which is left out, can open a gap in a partly filled 4d or 5d shell.", "An atomic sphere holds only a third to three quarters of a 4d or 5d ion's spin."], "caution": "The crystal's structure or ground state is in some doubt; see the notes after the results.", "values": {"band_gap_eV": 0.0, "sizes_of_the_largest_moments_within_atomic_spheres_μB": {"Mo": 0.93, "Ta": 0.14}}, "structure": {"cell": {"a": 6.321, "b": 10.95, "c": 7.252, "beta": 106.9}, "sites": [["Ta", "4b", 0, 0.1668, 0], ["Mo", "2a", 0.5025, 0, -0.0001], ["Te", "2a", 0.0862, 0, 0.7408], ["Te", "2a", 0.2582, 0, 0.2579], ["Te", "4b", 0.0784, 0.3354, 0.7398], ["Te", "4b", 0.2518, 0.3354, 0.2595]], "relaxed_in": "r²SCAN+rVV10", "starting_structure": "a guess, made by putting other elements into another crystal's structure, and relaxing or resizing it with learned potentials"}, "ground_state": {"method": "r²SCAN+rVV10", "program": "dft", "energy_above_hull_meV_per_atom": 25, "band_gap_eV": 0.0, "band_gap_with_spin_orbit_eV": 0.0, "magnetic_order": "antiferromagnetic"}, "notes_on_the_results": {"notes": ["The remaining notes are on the crystal's structure and ground state.", "Learned potentials relaxed some other structures of this formula and put them higher, and DFT didn't calculate them, so one may still be lower.", "Only some starts reach its moments, and DFT often gives such a metal moments that the real one lacks, so this one's may not be real.", "In its magnetic order, a distortion shifts atoms by up to 0.01 Å, which is averaged out in the structure that is given."]}, "run_times": {"this_property": ["HSE06 single point with band energies, 2 runs (18 atoms, 32 k-points, bands at 9 k-points, spin-polarised): 2.9 to 3.4 min each on 32 vCPUs (Intel Xeon).", "PBEsol+U single point, 7 runs (18 atoms, 8 k-points, spin-polarised): 20 to 31 s each on 4 vCPUs (Intel Xeon), summing to 3.0 min.", "PBEsol+U search for the lowest filling of the orbitals (18 atoms, 8 k-points, spin-polarised, light settings): 2.0 min on 4 vCPUs (Intel Xeon).", "Together these used 3.7 vCPU-hours."]}}